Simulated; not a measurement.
{"formula": "La4Te3S4", "space_group": "C2/m", "property": "lattice thermal conductivity", "of": {"temperature_K": 300}, "method": {"name": "the phonons' Boltzmann equation by relaxation times, with three-phonon and isotope scattering, and wave-like tunnelling between branches, on forces from r²SCAN+rVV10", "program": "The DFT code and phono3py 4.13, with our own scripts for the force constants", "known_error": "In our tests near 300 K, some in PBEsol, crystals that were too anharmonic for this method or had imaginary modes came out at 0.3 to 4 times the measured value."}, "notes": ["The crystal is taken as perfectly ordered, and any mixing of its elements on one kind of site, as in a solid solution, would usually lower the conductivity, and greatly if their masses differ widely.", "An element's sites are numbered in the order in which the structure lists them.", "Wavevectors q are in the reciprocal axes of the conventional cell.", "The values leave out spin–orbit coupling.", "The remaining notes are on the crystal's structure and ground state.", "The gap in r²SCAN+rVV10 is typically 20 to 30% too narrow, by our tests."], "caution": "Some of these results are doubtful; see the notes after them.", "structure": {"cell": {"a": 7.026, "b": 14.578, "c": 7.009, "beta": 100.59}, "sites": [["La", "8j", 0.2425, 0.3416, 0.7464], ["Te", "2a", 0, 0, 0], ["Te", "4i", 0.3696, 0, 0.6298], ["S", "4g", 0, 0.2759, 0], ["S", "4h", 0, 0.2184, 0.5]], "relaxed_in": "r²SCAN+rVV10", "starting_structure": "a guess, made by putting other elements into another crystal's structure, and relaxing or resizing it with learned potentials"}, "values": {"conductivity_W_per_m_K": null}, "ground_state": {"method": "r²SCAN+rVV10", "program": "dft", "energy_above_hull_meV_per_atom": 28, "magnetic_order": "none"}, "notes_on_the_results": {"notes": ["The conductivity isn't settled, since the fitted force constants give imaginary phonons, among them one of 8i cm⁻¹ at q = (2/3, 0, −1/3) (in the Brillouin zone of C2/m), with 100% of its kinetic energy on Te (98% on Te1), which may be the fit's error or a real instability.", "With the imaginary modes simply left out, phono3py gives 1.0 W/(m K) at 300 K, as a mean over directions, with principal values from 0.69 to 1.4. That is by relaxation times and tunnelling, and without four-phonon scattering. It may be far off, and counts as no value. In our test in DFT, five real crystals with modes of up to 110i cm⁻¹ came out at 0.3 to 1.9 times their measured conductivities.", "Its harmonic spectrum, by frozen waves, leaves it unsettled whether any mode is imaginary. The lowest came out at 3i cm⁻¹ at q = (1/2, 1/2, 1/2)."]}, "run_times": {"this_property": ["Drawing of randomly displaced supercells: 2 s on 4 vCPUs (AMD EPYC).", "r²SCAN+rVV10 single point, 132 runs: from 8 s (33 atoms, 2×2×2 k-mesh) to 39 s (55 atoms, 6 k-points) on 16 vCPUs, summing to 36 min.", "r²SCAN DFPT permittivity and Born charges with their ground state (11 atoms, 45 k-points, further k-points of its own for the field's response): 39 s on 16 vCPUs (AMD EPYC).", "phono3py, harmonic phonons, after a fit of force constants to given forces (11 atoms, 810 q-points): 51 s on 16 vCPUs (Intel Xeon).", "phono3py, phonon Boltzmann transport by relaxation times with three-phonon scattering, after a fit of force constants to given forces (11 atoms, 810 q-points): 4.0 min on 16 vCPUs (AMD EPYC).", "Together these used 11 vCPU-hours."]}}